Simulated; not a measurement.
{"formula": "C23H16O", "space_group": "P-1", "property": "Bader charges", "method": {"name": "r²SCAN+rVV10, with Bader's analysis of the density", "program": "our DFT code", "known_error": "In our tests on over 100 crystals, our DFT code's and VASP's mean charges of an element differed by 0.01 e in the median, and by about 0.3 e at most, in perchlorates, where our DFT code's match a calculation with all the electrons."}, "notes": ["Sites are numbered by element in the order of the structure's list, and are given only where an element's atoms differ by 0.05 e or more.", "A Bader charge is not an oxidation state: in a salt it's usually smaller, and in an alloy it also counts how the atoms share the space.", "Our own script averages the atoms' charges, and gives any maximum of the density on a bond between two like atoms of a non-metal or metalloid to those atoms.", "The remaining notes are on the crystal's structure and ground state.", "In a crystal of molecules, the gap in r²SCAN+rVV10 was typically 35 to 45% narrower than by G₀W₀ in our tests."], "values": {"mean_charges_e": {"C": 0.01, "H": 0.06, "O": -1.18}, "charges_of_unlike_sites_e": {"C1": -0.06, "C2": -0.04, "C3": -0.01, "C4": -0.04, "C5": -0.05, "C6": -0.02, "C7": -0.05, "C8": -0.05, "C9": -0.04, "C10": -0.04, "C11": -0.02, "C12": -0.05, "C13": -0.04, "C14": -0.04, "C15": -0.06, "C16": -0.05, "C17": -0.03, "C18": -0.03, "C19": -0.04, "C20": 1.01, "C21": -0.05, "C22": 0.01, "C23": -0.02}, "mean_basin_volumes_Å3": {"C": 10.8, "H": 6.6, "O": 18.7}}, "structure": {"cell": {"a": 9.156, "b": 8.834, "c": 10.51, "alpha": 97.33, "beta": 116.58, "gamma": 88.07}, "sites": [["C", "2i", 0.0292, 0.1374, 0.1431], ["C", "2i", 0.0679, 0.8773, 0.6421], ["C", "2i", 0.0982, 0.1538, 0.3973], ["C", "2i", 0.0753, 0.6282, 0.3694], ["C", "2i", 0.1311, 0.8948, 0.8917], ["C", "2i", 0.1485, 0.1645, 0.2881], ["C", "2i", 0.1123, 0.745, 0.3106], ["C", "2i", 0.1809, 0.9013, 0.7836], ["C", "2i", 0.2173, 0.1708, 0.5421], ["C", "2i", 0.1987, 0.5653, 0.4829], ["C", "2i", 0.2196, 0.5431, 0.0435], ["C", "2i", 0.2551, 0.4333, 0.1359], ["C", "2i", 0.2607, 0.52, 0.9303], ["C", "2i", 0.2729, 0.7973, 0.3644], ["C", "2i", 0.3163, 0.1962, 0.3285], ["C", "2i", 0.331, 0.299, 0.1145], ["C", "2i", 0.3364, 0.3864, 0.9085], ["C", "2i", 0.3774, 0.201, 0.5779], ["C", "2i", 0.3711, 0.2759, 0.9996], ["C", "2i", 0.3718, 0.1813, 0.2125], ["C", "2i", 0.3591, 0.618, 0.5372], ["C", "2i", 0.4295, 0.2177, 0.4721], ["C", "2i", 0.3986, 0.7348, 0.4787], ["H", "2i", 0.0494, 0.4138, 0.6731], ["H", "2i", 0.0158, 0.7957, 0.223], ["H", "2i", 0.0644, 0.1421, 0.058], ["H", "2i", 0.1048, 0.8828, 0.5581], ["H", "2i", 0.1795, 0.1594, 0.6247], ["H", "2i", 0.16, 0.6465, 0.0599], ["H", "2i", 0.1707, 0.4724, 0.5271], ["H", "2i", 0.2209, 0.9145, 0.0034], ["H", "2i", 0.2344, 0.6068, 0.8593], ["H", "2i", 0.2241, 0.4517, 0.2249], ["H", "2i", 0.308, 0.9248, 0.8116], ["H", "2i", 0.3023, 0.8881, 0.3186], ["H", "2i", 0.3697, 0.3705, 0.821], ["H", "2i", 0.4303, 0.1715, 0.9843], ["H", "2i", 0.4679, 0.2139, 0.6893], ["H", "2i", 0.4553, 0.564, 0.622], ["O", "2i", 0.4459, 0.067, 0.1995]], "relaxed_in": "r²SCAN+rVV10", "starting_structure": "a measured one from the Crystallography Open Database"}, "ground_state": {"method": "r²SCAN+rVV10", "program": "our DFT code", "energy_above_hull_meV_per_atom": 176, "magnetic_order": "none"}, "notes_on_the_results": {"notes": ["The remaining notes are on the crystal's structure and ground state.", "Its volume ends 8% smaller and its cell's b ends 7% shorter than in the measured structure from which it began. The calculation leaves out thermal and zero-point expansion."]}, "run_times": {"this_property": ["Our DFT code, r²SCAN+rVV10 single point with Bader charges (80 atoms, 60 k-points): 52 s on 16 vCPUs (Intel Xeon)."]}}